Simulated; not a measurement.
{"material": "amorphous Sr₀.₇Si₀.₃O₁.₃ on 4H-SiC", "family": "amorphous insulators on GaN and silicon carbide", "design": {"channel": "4H-SiC", "host": "Sr", "guest": "Si", "share": 0.3, "nitrogen": 0}, "what": "one cell of amorphous Sr₀.₇Si₀.₃O₁.₃", "formula": "Sr32O60Si14", "method": "Quenched from the melt with the learned potential PET-MAD, which also gave the vibrations, and relaxed with its cell in r²SCAN (our DFT code). The gap with vibrations is from one snapshot, so its difference from the gap at rest is noisy. A gap is at Γ. It passes over one filled level for every 20 anions, and up to as many empty ones that are spread over fewer than ten atoms. Our DFT code is version 0.2.0, and VASP is version 6.6.1, in our patched build r10. PET-MAD gives forces in two ways, as the gradient of its energy and by a quicker direct prediction, which needn't agree with it. This cell was quenched with the gradient, and the glasses in the method's own check against measurements with the direct forces. The optical permittivity is from r²SCAN in VASP.", "check_against_measurements": {"summary": "Barriers for holes were compared with 18 photoemission values from three groups, mostly of simple oxides on GaN. A change of insulator within one group's values was 0.63 eV off, against 1.03 eV for predicting no change, but among the metal oxides alone it was hardly better than predicting no change. Barriers for electrons failed the same check (1.6 eV off, no better than no change), and oxynitrides, the interface's own dipole and the other properties are unchecked.", "properties": {"barrier for holes": {"bar": "missed, with an error in a change of 0.63 eV, where 0.5 was allowed and predicting no change gives 1.03", "least_change_taken_as_resolved": "0.65 eV"}}, "failed": {"barrier for electrons": "an error in a change of 1.63 eV, against a bar of 0.50 and 1.60 for predicting no change"}}, "known_limit": "Against 12 measured cases on GaN and SiC, ten of this method's conduction edges were within about 0.8 eV, as often high as low. MgO's was about 3 eV too low, and that of an oxide of Al and Ti 1.5 eV too high. So a change in the barrier for electrons between insulators was no better than predicting none.", "caveats": ["By our own rule, a cell is partly crystallised if its cations' strongest Bragg peak is over half a perfect crystal's. Glassy ones have 0.15 to 0.4 of it, and some lie between.", "The hybrid's gaps of these glasses can miss those of real films by about 2 eV either way. Silica's is 9.9 eV against a measured 8.9 (Afanas'ev and Stesmans, 2000), and MgO's barriers on GaN are 2.3 eV for holes and 0.1 for electrons, against a measured 1.2 and 2.8 (Supardan and colleagues, 2019)."], "quench_ps": 13.8, "partly_crystallised": false, "density_g_cm3": 3.893, "optical_permittivity_zz": 2.81, "gap_ev": {"r2scan": 3.378, "hse06": 4.368, "dielectric_dependent_pbe0": 6.028, "dielectric_dependent_pbe0_with_vibrations": 5.915}, "cations": {"Si": {"anions_around": 4.0, "median_bond_angstrom": 1.636}, "Sr": {"anions_around": 6.062, "median_bond_angstrom": 2.558}}, "largest_force_left_ev_angstrom": 0.053, "structure_from_learned_potential": {"lattice_angstrom": [[12.225, 0.0, 0.0], [0.0, 12.225, 0.0], [0.0, 0.0, 12.225]], "sites_fractional": [["Sr", 0.8083, 0.2128, 0.4907], ["Sr", 0.6116, 0.8973, 0.3945], ["Si", 0.725, 0.8979, 0.1732], ["Sr", 0.8603, 0.3681, 0.0627], ["O", 0.5517, 0.6905, 0.3508], ["Sr", 0.1434, 0.0044, 0.0223], ["Sr", 0.8927, 0.0933, 0.1225], ["Sr", 0.1877, 0.7675, 0.2508], ["O", 0.4993, 0.127, 0.1245], ["O", 0.2237, 0.8478, 0.0856], ["O", 0.1334, 0.6541, 0.8427], ["Sr", 0.0299, 0.4957, 0.8778], ["O", 0.6465, 0.355, 0.0452], ["Sr", 0.6267, 0.1689, 0.9778], ["O", 0.1193, 0.9149, 0.3744], ["O", 0.2178, 0.5812, 0.1433], ["O", 0.874, 0.4021, 0.6296], ["O", 0.1681, 0.1264, 0.4054], ["O", 0.8585, 0.7262, 0.684], ["Sr", 0.7334, 0.9707, 0.661], ["Sr", 0.9103, 0.8572, 0.3605], ["Si", 0.1013, 0.5282, 0.1851], ["O", 0.8464, 0.4869, 0.9134], ["O", 0.5951, 0.8873, 0.1916], ["O", 0.0824, 0.9911, 0.7564], ["Sr", 0.5226, 0.2044, 0.3102], ["Sr", 0.878, 0.6388, 0.1047], ["Sr", 0.1574, 0.2318, 0.2024], ["O", 0.288, 0.1031, 0.1052], ["Si", 0.7629, 0.4712, 0.5966], ["Si", 0.3632, 0.5375, 0.4895], ["O", 0.0633, 0.2057, 0.0207], ["O", 0.7853, 0.5854, 0.5287], ["O", 0.7822, 0.7804, 0.1999], ["O", 0.3415, 0.631, 0.3913], ["O", 0.6914, 0.49, 0.7044], ["Si", 0.4287, 0.7349, 0.3701], ["O", 0.403, 0.6099, 0.8532], ["O", 0.5929, 0.6033, 0.9574], ["Sr", 0.2572, 0.5384, 0.7211], ["Si", 0.2156, 0.0039, 0.7388], ["O", 0.4727, 0.21, 0.564], ["O", 0.5793, 0.279, 0.8117], ["O", 0.3239, 0.3445, 0.7335], ["Si", 0.6367, 0.4218, 0.1587], ["Si", 0.8445, 0.7113, 0.5542], ["O", 0.0479, 0.3104, 0.5457], ["Sr", 0.639, 0.5161, 0.376], ["O", 0.8085, 0.9477, 0.8358], ["O", 0.6534, 0.3408, 0.2645], ["Si", 0.077, 0.0415, 0.3552], ["O", 0.8615, 0.7653, 0.9467], ["O", 0.064, 0.4914, 0.6689], ["O", 0.3824, 0.794, 0.2624], ["O", 0.6549, 0.0942, 0.4922], ["Sr", 0.262, 0.6926, 0.9825], ["Sr", 0.7723, 0.3288, 0.8052], ["O", 0.3628, 0.2764, 0.2036], ["Sr", 0.9367, 0.1147, 0.8473], ["O", 0.9535, 0.9584, 0.9905], ["O", 0.2439, 0.4845, 0.5109], ["Sr", 0.036, 0.1138, 0.5949], ["Sr", 0.202, 0.2452, 0.883], ["Sr", 0.5806, 0.6847, 0.1445], ["O", 0.9575, 0.705, 0.4861], ["Sr", 0.2896, 0.9682, 0.4856], ["Si", 0.8419, 0.8961, 0.9522], ["O", 0.4626, 0.0463, 0.4263], ["Sr", 0.7434, 0.6427, 0.8288], ["O", 0.2676, 0.053, 0.8518], ["O", 0.0554, 0.0625, 0.2258], ["O", 0.7772, 0.9867, 0.2566], ["Sr", 0.3445, 0.4667, 0.2485], ["O", 0.4121, 0.5899, 0.5998], ["Si", 0.3849, 0.1925, 0.0996], ["Si", 0.505, 0.6864, 0.9004], ["O", 0.4452, 0.4457, 0.4378], ["Si", 0.5273, 0.0912, 0.5352], ["O", 0.0176, 0.3021, 0.7669], ["Sr", 0.4093, 0.9251, 0.1139], ["O", 0.813, 0.2021, 0.97], ["O", 0.2353, 0.1017, 0.6457], ["O", 0.4553, 0.7645, 0.9973], ["Sr", 0.4945, 0.4243, 0.9311], ["O", 0.428, 0.8164, 0.4739], ["O", 0.5674, 0.7523, 0.8036], ["Sr", 0.0576, 0.5281, 0.4502], ["O", 0.6979, 0.3886, 0.5164], ["O", 0.0246, 0.4909, 0.0827], ["O", 0.7491, 0.9372, 0.045], ["O", 0.5212, 0.489, 0.1701], ["Sr", 0.2609, 0.28, 0.5458], ["O", 0.8485, 0.1347, 0.6621], ["O", 0.1316, 0.4279, 0.2691], ["Si", 0.0077, 0.374, 0.6547], ["O", 0.5233, 0.0089, 0.6412], ["O", 0.3869, 0.2567, 0.9821], ["Sr", 0.0181, 0.7942, 0.7817], ["O", 0.9606, 0.0545, 0.4228], ["O", 0.769, 0.8125, 0.5047], ["O", 0.7343, 0.5151, 0.1716], ["Sr", 0.4256, 0.1627, 0.7616], ["O", 0.035, 0.6244, 0.2532], ["Sr", 0.435, 0.7878, 0.6682], ["Sr", 0.5201, 0.3916, 0.6399], ["O", 0.267, 0.8929, 0.6877]]}, "structure_after_r2scan": {"lattice_angstrom": [[12.599, 0.605, -0.108], [0.605, 11.547, 0.068], [-0.108, 0.068, 12.219]], "sites_fractional": [["Sr", 0.7711, 0.1864, 0.4483], ["Sr", 0.6344, 0.8501, 0.4074], ["Si", 0.7179, 0.9113, 0.1904], ["Sr", 0.8759, 0.3541, 0.036], ["O", 0.5278, 0.6726, 0.3415], ["Sr", 0.1337, 0.9981, 0.0085], ["Sr", 0.9004, 0.0848, 0.1212], ["Sr", 0.1868, 0.7921, 0.2518], ["O", 0.4798, 0.1226, 0.0497], ["O", 0.239, 0.8478, 0.0793], ["O", 0.1557, 0.6836, 0.8141], ["Sr", 0.9911, 0.6056, 0.8649], ["O", 0.6677, 0.2908, 0.0862], ["Sr", 0.658, 0.1244, 0.959], ["O", 0.1164, 0.9119, 0.4172], ["O", 0.2136, 0.5959, 0.1504], ["O", 0.9049, 0.4544, 0.6551], ["O", 0.1568, 0.1307, 0.3805], ["O", 0.88, 0.7223, 0.7084], ["Sr", 0.7099, 0.9852, 0.6625], ["Sr", 0.9186, 0.8617, 0.3683], ["Si", 0.1029, 0.5443, 0.1865], ["O", 0.8497, 0.4756, 0.8903], ["O", 0.5903, 0.931, 0.2082], ["O", 0.0791, 0.9863, 0.7088], ["Sr", 0.5377, 0.1469, 0.2641], ["Sr", 0.867, 0.6261, 0.1362], ["Sr", 0.1593, 0.2301, 0.2038], ["O", 0.2747, 0.108, 0.0792], ["Si", 0.794, 0.4853, 0.5815], ["Si", 0.3311, 0.5615, 0.4988], ["O", 0.0404, 0.2078, 0.0509], ["O", 0.7994, 0.6171, 0.5309], ["O", 0.758, 0.7784, 0.2326], ["O", 0.3253, 0.6712, 0.4073], ["O", 0.6943, 0.4886, 0.6639], ["Si", 0.4236, 0.7537, 0.3814], ["O", 0.4171, 0.5794, 0.8677], ["O", 0.6074, 0.572, 0.9658], ["Sr", 0.2636, 0.5167, 0.7415], ["Si", 0.2036, 0.0169, 0.7153], ["O", 0.5737, 0.2658, 0.5324], ["O", 0.5804, 0.273, 0.8313], ["O", 0.3481, 0.331, 0.6945], ["Si", 0.6601, 0.3778, 0.1888], ["Si", 0.8636, 0.7259, 0.578], ["O", 0.0726, 0.3484, 0.5669], ["Sr", 0.5907, 0.4501, 0.4203], ["O", 0.7703, 0.943, 0.852], ["O", 0.6634, 0.2976, 0.3001], ["Si", 0.0755, 0.0338, 0.3514], ["O", 0.8385, 0.7406, 0.9671], ["O", 0.0915, 0.4418, 0.7705], ["O", 0.3685, 0.8509, 0.2964], ["O", 0.6238, 0.0559, 0.4576], ["Sr", 0.264, 0.6843, 0.9779], ["Sr", 0.784, 0.3132, 0.7782], ["O", 0.3679, 0.2674, 0.1825], ["Sr", 0.926, 0.0657, 0.8142], ["O", 0.943, 0.9328, 0.9832], ["O", 0.2106, 0.5513, 0.5381], ["Sr", 0.022, 0.1435, 0.5715], ["Sr", 0.1455, 0.2679, 0.8971], ["Sr", 0.5986, 0.6514, 0.1569], ["O", 0.9769, 0.7163, 0.5146], ["Sr", 0.305, 0.9886, 0.4748], ["Si", 0.8292, 0.8806, 0.9595], ["O", 0.4222, 0.1444, 0.4451], ["Sr", 0.7339, 0.6354, 0.8232], ["O", 0.2307, 0.0664, 0.8359], ["O", 0.0683, 0.003, 0.2212], ["O", 0.7803, 0.0, 0.2627], ["Sr", 0.3496, 0.4632, 0.2424], ["O", 0.4053, 0.5865, 0.6037], ["Si", 0.3646, 0.1981, 0.0657], ["Si", 0.5078, 0.6597, 0.9176], ["O", 0.3833, 0.447, 0.4359], ["Si", 0.5298, 0.1371, 0.5235], ["O", 0.9954, 0.2558, 0.7477], ["Sr", 0.406, 0.921, 0.108], ["O", 0.8275, 0.187, 0.9396], ["O", 0.221, 0.1149, 0.622], ["O", 0.457, 0.7315, 0.0226], ["Sr", 0.5123, 0.3925, 0.9765], ["O", 0.459, 0.8234, 0.4893], ["O", 0.552, 0.7431, 0.8248], ["Sr", 0.0434, 0.5236, 0.4429], ["O", 0.7837, 0.3973, 0.4834], ["O", 0.0307, 0.5114, 0.0812], ["O", 0.7496, 0.9348, 0.0619], ["O", 0.5416, 0.4559, 0.1908], ["Sr", 0.2701, 0.2896, 0.5251], ["O", 0.8273, 0.1275, 0.6423], ["O", 0.1385, 0.4354, 0.2719], ["Si", 0.0198, 0.3753, 0.6856], ["O", 0.5166, 0.072, 0.6415], ["O", 0.3359, 0.29, 0.9642], ["Sr", 0.1099, 0.7852, 0.6475], ["O", 0.955, 0.077, 0.3931], ["O", 0.7921, 0.8417, 0.5281], ["O", 0.7489, 0.4727, 0.183], ["Sr", 0.4076, 0.1646, 0.7905], ["O", 0.0301, 0.646, 0.2571], ["Sr", 0.4322, 0.7727, 0.6774], ["Sr", 0.5192, 0.3988, 0.68], ["O", 0.2742, 0.8986, 0.6739]]}, "run_times": ["r²SCAN and HSE06 on the channel's crystal in our DFT code (8 atoms): 8 s on 16 vCPUs (Intel Xeon).", "melt and quench of the insulator on the channel with PET-MAD, 10 runs (279 atoms): 825 to 1,529 s each on 16 vCPUs (AMD EPYC, Intel Xeon).", "r²SCAN relaxation of the stack in our DFT code, 10 runs (375 atoms): 237 to 574 s each on 16 vCPUs (Intel Xeon).", "melt, quench and vibrations of the glass with PET-MAD, on its energy's gradient, 6 runs (106 atoms): 2,519 to 3,505 s each on 4 vCPUs (AMD EPYC).", "r²SCAN relaxation of the glass in our DFT code, 6 runs (106 atoms): 272 to 932 s each on 16 vCPUs (AMD EPYC, Intel Xeon).", "levels of the glass in our DFT code, once with HSE06 and twice with dielectric-dependent PBE0, 6 runs (106 atoms): 210 to 1,200 s each on 16 vCPUs (AMD EPYC, Intel Xeon)."]}